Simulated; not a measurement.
{"formula": "Ba6HfO8", "space_group": "Fm-3m", "property": "refractive index and optical absorption", "method": {"name": "r²SCAN by independent particles, moved to HSE06's gap, without excitons, local fields, phonons or spin–orbit coupling", "program": "dft", "known_error": "In our tests on 54 crystals with direct gaps over 1.2 eV, it missed the refractive index measured below the gap by 3% on average, while Abbe numbers were about a quarter too high, and absorption near the edge was often only half the measured."}, "notes": ["The onsets share the error of HSE06's gap. In our tests on 150 semiconductors to which it gave 1 to 4 eV, HSE06 missed the measured gap by 0.3 eV on average, and was up to about 1 eV too narrow in ionic ones.", "The remaining notes are on the crystal's structure and ground state.", "The gap in r²SCAN is typically 20 to 30% too narrow, by our tests."], "caution": "Some of these results are doubtful; see the notes after them.", "structure": {"cell": {"a": 10.761}, "sites": [["Ba", "24d", 0, 0.25, 0.25], ["Hf", "4a", 0, 0, 0], ["O", "8c", 0.25, 0.25, 0.25], ["O", "24e", 0.1992, 0, 0]], "relaxed_in": "r²SCAN", "starting_structure": "a calculated one from the Alexandria database"}, "values": {"refractive_index_at_long_wavelengths": 1.88, "electronic_permittivity": 3.53, "refractive_index_at_589_nm": 1.92, "abbe_number": 31, "onset_of_direct_absorption_at_1_per_μm_eV": 4.04, "onset_above_band_gap_eV": 0.23, "onset_of_direct_absorption_at_10_per_μm_eV": 4.67, "direct_absorption_at_589_nm_per_μm": 0, "efficiency_of_an_ideal_solar_cell_0.5_μm_thick_by_direct_absorption_percent": 0.1}, "ground_state": {"method": "r²SCAN", "program": "dft", "energy_above_hull_meV_per_atom": 67, "magnetic_order": "none"}, "notes_on_the_results": {"notes": ["Every transition is moved up by 0.99 eV, which makes the least direct gap 3.81 eV, as in HSE06. That is also its band gap.", "The transition across r²SCAN's least direct gap, at Γ, is weak: its Kane energy 2|p|²/m is 0.42 eV, as a mean over polarisations. That is summed over the 3 transitions within about 0.03 eV of the lowest. The first transition at that point whose mean Kane energy is 1 eV or more lies 0.34 eV higher.", "Up to 11 eV, the mean ε₂, smoothed, has peaks of 1.4 at 5.5 eV, 6.0 at 9.1 eV and 4.3 at 10.4 eV.", "Spin–orbit coupling, which is left out, narrows the least direct gap by 0.07 eV, and may move the onsets by as much."]}, "run_times": {"this_property": ["HSE06 single point with band energies (15 atoms, 3×3×3 k-mesh, bands at 1 k-point): 18 s on 16 vCPUs (AMD EPYC).", "r²SCAN single point with independent-particle optics, 2 runs (15 atoms, 4×4×4 k-mesh): 16 s (1 k-point for the optics, 63 empty bands) and 8.9 min (95 empty bands) on 4 vCPUs (AMD EPYC).", "Together these used 42 vCPU-minutes."]}}